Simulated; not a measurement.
{"formula": "Mn2ZrSe4", "space_group": "P4_122", "property": "relaxed structure and formation energy", "method": {"name": "r²SCAN", "program": "dft", "known_error": "On compounds other than oxides and halides in our tests, it missed measured formation enthalpies by 0.06 eV per atom and volumes by 1.6% on average. Its competing phases and elements may have used any of our builds. Put on one zero, their energies agreed within 0.13 meV per atom in nine of ten, but about one magnetic run in fifty ended in another state."}, "notes": ["A learned potential took the relaxation's first steps, and DFT finished it. No distortion of lower symmetry was looked for, except any that an order of spins or orbitals brings, so the crystal may be unstable against one.", "The hull is built from a list of measured and predicted phases of these elements, in the same method. Most of those were relaxed by a learned potential and then loosely by DFT, which in a few left the potential's cell as it was.", "In our tests the cohesive energies of 22 transition metals missed by 0.4 eV per atom on average, and a compound carries its elements' errors in proportion.", "A label such as Mn1 counts that element's sites, in the structure's order.", "Our list of phases has no other structure of this formula, so none was compared.", "r²SCAN can choose the wrong magnetic order, or give one to a crystal that really has none."], "caution": "Some of these results are doubtful; see the notes after them.", "values": {"formation_energy_eV_per_atom": -1.17, "energy_above_hull_meV_per_atom": 44, "cohesive_energy_eV_per_atom": 4.35, "band_gap_eV": 0.27, "gap_is_direct": false, "least_direct_gap_eV": 0.51, "density_g_per_cm3": 5.06, "volume_Å3_per_atom": 24.22, "magnetic_order": "ferrimagnetic", "kind_of_order_is_decided_in_this_method": true, "net_moment_μB_per_formula_unit": 0.0, "dimensions_of_bonding": 3, "is_polar": false, "nearest_neighbours_Å": {"Mn–Se": 2.5, "Zr–Se": 2.64}, "neighbours": {"Mn1": "6 Se (4 at 2.69 and 2 at 2.73 Å) [MnSe₆ octahedron, angles 87 to 94°]", "Mn2": "4 Se (2 at 2.50 and 2 at 2.53 Å) [MnSe₄ tetrahedron]", "Zr": "6 Se (2 at 2.64, 2 at 2.70 and 2 at 2.76 Å) [ZrSe₆ octahedron, angles 85 to 97°]", "Se1": "3 Mn (1 at 2.50 and 2 at 2.69 Å) and 1 Zr at 2.64 Å", "Se2": "2 Mn at 2.53 and 2.73 Å and 2 Zr at 2.70 and 2.76 Å"}, "shortest_distances_of_other_pairs_Å": {"Mn–Zr": 3.86, "Mn–Mn": 3.9}, "lowest_mixture_of_other_formulas": [{"formula": "MnSe", "space_group": "F-43m", "share_of_atoms": 0.571, "formation_energy_eV_per_atom": -0.94, "structure_is_from": "the Materials Project"}, {"formula": "ZrSe2", "space_group": "P-3m1", "share_of_atoms": 0.429, "formation_energy_eV_per_atom": -1.577, "structure_is_from": "the Materials Project"}], "energy_above_that_mixture_meV_per_atom": 44}, "structure": {"cell": {"a": 7.847, "c": 11.012}, "sites": [["Mn", "4a", 0, 0.2483, 0], ["Mn", "4c", 0.2484, 0.2484, 0.375], ["Zr", "4b", 0.5, 0.2364, 0], ["Se", "8d", 0.0125, 0.2485, 0.7557], ["Se", "8d", 0.2533, 0.4865, 0.9946]], "relaxed_in": "r²SCAN", "before_relaxation": {"source": "a calculated one from the Alexandria database", "space_group": "P4_122", "cell": {"a": 7.895, "c": 11.06}, "sites": [["Mn", "4a", 0, 0.2507, 0], ["Mn", "4c", 0.246, 0.246, 0.375], ["Zr", "4b", 0.5, 0.2402, 0], ["Se", "8d", 0.015, 0.248, 0.7571], ["Se", "8d", 0.2526, 0.4884, 0.9957]]}}, "notes_on_the_results": {"notes": ["Through its 6 Se, Mn1 shares edges with 2 Mn and 4 Zr, and corners with 6 Mn (Mn–Se–Mn 123°). Through its 4 Se, Mn2 shares corners with 6 Mn (Mn–Se–Mn 123°) and 6 Zr. Through its 6 Se, Zr shares edges with 4 Mn and 2 Zr, and corners with 6 Mn.", "The formation energy is relative to antiferromagnetic δ-Mn (lower in r²SCAN than its usual form), ω-Zr (lower in r²SCAN than its usual form) and trigonal Se.", "The MnSe in the mixture lies 40 meV per atom below its usual form, which is in space group Fm-3m (COD 1541251).", "The band gap runs from the top of the valence bands at Γ in the spin of the positive moments to the bottom of the conduction bands at Γ in the other. The least direct gap within one spin lies at Γ.", "Calculated moments can open a gap as narrow as this crystal's in one that is really a metal, as r²SCAN's do in TaSe₂, though a real gap may also be wider."]}, "run_times": {"relaxation_and_ground_state": ["The learned potential PET-OMat, first guess at the structure, which DFT may not use (28 atoms): 15 s on 4 vCPUs (AMD EPYC).", "r²SCAN single point (28 atoms, 3×3×3 k-mesh, spin-polarised): 60 s on 4 vCPUs (Intel Xeon).", "r²SCAN single point, 31 runs (spin-polarised): from 16 s to 62 s (both of those: 28 atoms, 36 k-points, light settings) on 16 vCPUs, summing to 15 min.", "r²SCAN relaxation, 2 runs (28 atoms, 36 k-points, spin-polarised): 33 s (6 steps) and 42 s (5 steps) on 16 vCPUs (AMD EPYC).", "r²SCAN single point with band energies, 2 runs (28 atoms, 64 k-points, spin-polarised): 45 s (bands at 5 k-points) and 74 s (bands at 64 k-points) on 16 vCPUs (AMD EPYC).", "Together these used 5.0 vCPU-hours."]}}